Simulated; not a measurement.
{"formula": "ZnAl", "space_group": "P4/nmm", "property": "relaxed structure and formation energy", "method": {"name": "r²SCAN", "program": "dft", "known_error": "On alloys and other crystals with few anions or none in our tests, it missed measured formation enthalpies by 0.05 eV per atom and volumes by 1.5% on average. Its competing phases and elements may have used any of our builds. Put on one zero, their energies agreed within 0.13 meV per atom in nine of ten, but about one magnetic run in fifty ended in another state."}, "notes": ["A learned potential took the relaxation's first steps, and DFT finished it. No distortion of lower symmetry was looked for, except any that an order of spins or orbitals brings, so the crystal may be unstable against one.", "The hull is built from a list of measured and predicted phases of these elements, in the same method. Most of those were relaxed by a learned potential and then loosely by DFT, which in a few left the potential's cell as it was.", "The states at the Fermi level are averaged over about 0.1 eV.", "The formation energy is relative to hcp Zn and fcc Al."], "structure": {"origin_choice": 2, "cell": {"a": 2.792, "c": 7.773}, "sites": [["Zn", "2c", 0.25, 0.25, 0.1188], ["Al", "2c", 0.25, 0.25, 0.6326]], "relaxed_in": "r²SCAN", "before_relaxation": {"source": "a calculated one from the Alexandria database", "space_group": "P4/nmm", "origin_choice": 2, "cell": {"a": 2.835, "c": 7.871}, "sites": [["Zn", "2c", 0.25, 0.25, 0.1187], ["Al", "2c", 0.25, 0.25, 0.6354]]}}, "values": {"formation_energy_eV_per_atom": 0.022, "energy_above_hull_meV_per_atom": 22, "cohesive_energy_eV_per_atom": 2.51, "band_gap_eV": 0.0, "states_at_fermi_level_per_eV_per_atom": 0.27, "unenhanced_sommerfeld_coefficient_mJ_per_K2_per_mol_of_atoms": 0.65, "density_g_per_cm3": 5.06, "volume_Å3_per_atom": 15.15, "magnetic_order": "none", "dimensions_of_bonding": 3, "is_polar": false, "nearest_neighbours_Å": {"Zn–Zn": 2.7, "Zn–Al": 2.76}, "neighbours": {"Zn": "8 Zn (4 at 2.70 and 4 at 2.79 Å) and 4 Al at 2.76 Å [cuboctahedron]", "Al": "4 Zn at 2.76 Å and 8 Al (4 at 2.79 and 4 at 2.85 Å) [cuboctahedron]"}, "lowest_mixture_of_other_formulas": [{"formula": "Al", "share_of_atoms": 0.5}, {"formula": "Zn", "share_of_atoms": 0.5}], "energy_above_that_mixture_meV_per_atom": 22}, "notes_on_the_results": {"notes": ["Another structure of this formula, one from Alexandria in space group R-3m, lies 2 meV per atom above the crystal, which counts as a tie, and has nearly the same volume.", "No lower state came from starting with parallel spins."]}, "run_times": {"relaxation_and_ground_state": ["The learned potential PET-MAD, first guess at the structure, which DFT may not use (4 atoms): 12 s on 4 vCPUs (AMD EPYC).", "r²SCAN single point, 4 runs (4 atoms): from 5 s (128 k-points, spin-polarised) to 6 s (486 k-points, spin-polarised, light settings) on 4 vCPUs (AMD EPYC), summing to 22 s.", "r²SCAN relaxation (4 atoms, 588 k-points, 5 steps): 9 s on 4 vCPUs (AMD EPYC).", "r²SCAN relaxation (4 atoms, 3,468 k-points, 7 steps): 10 s on 16 vCPUs (AMD EPYC).", "r²SCAN single point with band energies (4 atoms, 726 k-points, bands at 328 k-points): 7 s on 4 vCPUs (AMD EPYC).", "Together these used 6.0 vCPU-minutes."]}}